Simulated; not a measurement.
{"title": "The resistivity that dilute Ag adds to NiAl", "method": "Plane-wave PAW DFT in our DFT code, at 570 eV with a Fermi–Dirac smearing of 0.1 eV. In a small cell of 64 sites, r²SCAN relaxed each defect from one or more shaken starts with no symmetry, and the lowest end was searched for lower electronic and magnetic states in each functional but LAK, which is run without spin, and only where r²SCAN finds no moment. A moment that gains under 0.01 eV is dropped. That form, and up to two within 0.2 eV of it, were then relaxed with their symmetry held in a large cell of 216 sites at the crystal's own lattice, which chose between them. The resistivity is that of a lone defect in the infinite metal, to all orders in the large cell's self-consistent potential (on 4×4×4 k-points), and is averaged over its equivalent sites and orientations. One at.% is one defect for each 100 of the crystal's atoms. PBEsol, RPBE and LAK take the same structure, scaled to their own volume of the crystal. It's the cold, dilute limit, with no phonons, clusters or Kondo effect, and with no spin–orbit coupling unless that is named.", "our tests": "In our r²SCAN tests on about ten symmetric defects in six good metals, a denser mesh or a smearing of 0.04 eV changed the resistivity by at most 2%, and a cell of half the size by at most 4% (or 5% for one very weak scatterer). On 28 impurities' places, about twice as many fresh starts of the same kinds found nothing lower by more than about 0.01 eV, but other kinds of start often did. The functionals' spread is no bound on the error. Where H, B, C, N, O, F, P, S, Cl or Ar stands for a host atom, it was also searched from farther off that site. That found a lower form or pair at about one site in five, as their records say. Other guests had that search only in a few roomy hosts. About 600 of the searched sites also had a wider search in VASP, which led to a still lower form or pair at about 4% of them, so some of the rest probably have one too.", "lab check": "This method passed its lab check on elemental metals. The main method differed from the measured residual resistivities of 67 solutes and vacancies, in 12 elemental metals, by 30% on average, where our limit for passing is 35%. The 6 vacancies were off by a factor of 1.6 on average (5 too high), and the 12 solutes in cobalt by a factor of 1.6 on average (11 too low). The worst was a magnetic solute, too low by a factor of 4.9 in r²SCAN, but within a quarter in three other functionals. The main method differed from 6 less certain values, among them Ru's only two, by a factor of 2.3 on average. We found no measurement for Rh, Ir or a compound.", "host": {"formula": "NiAl", "structure": "CsCl type", "space group": "Pm-3m (221)", "a, b and c in r²SCAN, Å": [2.864, 2.864, 2.864]}, "defects": [{"defect": "Ag on the Ni site", "the added resistivity in the dilute limit, in µΩ·cm per at.%, as a mean over directions": {"r²SCAN": 0.764, "PBEsol": 0.639, "RPBE": 0.707, "LAK": 1.0}, "the methods' range, as % of their mean": 46, "that resistivity from the small cell, in r²SCAN": {"relaxed": 0.526, "with the host's atoms left on their sites": 0.561}, "the relaxed defect, in r²SCAN": {"nearest atoms' distances from it, Å (and those of their sites in the perfect crystal)": ["8 Al at 2.58 (2.48)", "6 Ni at 2.87 (2.86)"], "largest move of a host atom, Å": 0.1, "swelling of the crystal at a fixed number of sites, Å³, from the stress": 8.6, "Bader charge, e": -1.67, "host atoms' median Bader charges, e": {"Ni": -1.94, "Al": 1.94}}, "search": {"starts": 1}, "doubts": ["Some of these results are doubtful; see the notes after them."], "notes_on_the_results": {"doubts": ["The small cell's value is 31% lower, so the large one's may not have converged."]}}, {"defect": "Ag on the Al site", "the added resistivity in the dilute limit, in µΩ·cm per at.%, as a mean over directions": {"r²SCAN": 2.34, "PBEsol": 2.29, "RPBE": 2.24, "LAK": 2.42}, "the methods' range, as % of their mean": 8, "that resistivity from the small cell, in r²SCAN": {"relaxed": 2.19, "with the host's atoms left on their sites": 2.34}, "the relaxed defect, in r²SCAN": {"nearest atoms' distances from it, Å (and those of their sites in the perfect crystal)": ["8 Ni at 2.60 (2.48)", "6 Al at 2.83 (2.86)"], "largest move of a host atom, Å": 0.12, "swelling of the crystal at a fixed number of sites, Å³, from the stress": 4.6, "Bader charge, e": -0.46, "host atoms' median Bader charges, e": {"Ni": -1.93, "Al": 1.94}}, "search": {"starts": 1}}], "where it sits": {"about": "Each place's energy over the lowest one's, in eV, with any host atom that it replaces returned to the crystal. Vibrations are left out, and this doesn't say how much dissolves. The energies depend on the host's chemical potentials, and are given at the two outer bounds, where one of its own point defects costs nothing. A compound that forms a second phase first can stop an eV or more short of either. A functional is left out if those defects lack it, or if in it they would form by themselves. A place that is lowest at both bounds is lowest at any composition, and otherwise these don't settle it.", "at the bound that is rich in Ni": {"on the Ni site": {"r²SCAN": 1.14, "PBEsol": 1.06, "RPBE": 1.02}, "on the Al site": {"r²SCAN": 0.0, "PBEsol": 0.0, "RPBE": 0.0}}, "at the bound that is rich in Al": {"on the Ni site": {"r²SCAN": 0.0, "PBEsol": 0.0, "RPBE": 0.0}, "on the Al site": {"r²SCAN": 0.92, "PBEsol": 0.93, "RPBE": 0.79}}, "halfway between those": {"on the Ni site": {"r²SCAN": 0.11, "PBEsol": 0.07, "RPBE": 0.12}, "on the Al site": {"r²SCAN": 0.0, "PBEsol": 0.0, "RPBE": 0.0}}}, "series": ["The resistivity of Ag in place of an atom in conductors for wiring", "The resistivity of foreign atoms on the Ni site of NiAl", "The resistivity of foreign atoms on the Al site of NiAl"], "structures, in r²SCAN": {"crystal": {"primitive vectors, Å": [[2.864, 0.0, 0.0], [0.0, 2.864, 0.0], [0.0, 0.0, 2.864]], "atoms, Å": ["Ni 0 0 0", "Al 1.432 1.432 1.432"], "supercell, in primitive vectors": [[3, 3, 3], [-3, 3, -3], [-3, -3, 3]]}, "Ag on the Ni site": {"place in the crystal, Å": [0.0, 0.0, 0.0], "nearest atoms, from there": ["Ag 0 0 0", "Al 1.492 -1.492 -1.492", "Al -1.492 1.492 1.492", "Al 1.492 1.492 1.492", "Al 1.492 1.492 -1.492", "Al 1.492 -1.492 1.492", "Al -1.492 -1.492 -1.492", "Al -1.492 -1.492 1.492", "Al -1.492 1.492 -1.492", "Ni 2.875 0 0", "Ni -2.875 0 0", "Ni 0 0 2.875", "Ni 0 0 -2.875", "Ni 0 2.875 0", "Ni 0 -2.875 0", "Ni 0 2.873 -2.873", "Ni 0 -2.873 2.873", "Ni 0 -2.873 -2.873", "Ni 2.873 2.873 0", "Ni 2.873 -2.873 0", "Ni 2.873 0 2.873", "Ni 2.873 0 -2.873", "Ni -2.873 0 2.873", "Ni -2.873 2.873 0", "Ni 0 2.873 2.873", "Ni -2.873 -2.873 0", "Ni -2.873 0 -2.873"]}, "Ag on the Al site": {"place in the crystal, Å": [1.432, 1.432, 1.432], "nearest atoms, from there": ["Ag 0 0 0", "Ni 1.501 -1.501 -1.501", "Ni 1.501 1.501 -1.501", "Ni 1.501 -1.501 1.501", "Ni -1.501 -1.501 -1.501", "Ni -1.501 -1.501 1.501", "Ni -1.501 1.501 -1.501", "Ni -1.501 1.501 1.501", "Ni 1.501 1.501 1.501", "Al 2.83 0 0", "Al -2.83 0 0", "Al 0 0 2.83", "Al 0 0 -2.83", "Al 0 2.83 0", "Al 0 -2.83 0", "Al 0 2.874 -2.874", "Al 0 -2.874 2.874", "Al 0 -2.874 -2.874", "Al 2.874 2.874 0", "Al 2.874 -2.874 0", "Al 2.874 0 2.874", "Al 2.874 0 -2.874", "Al -2.874 0 2.874", "Al -2.874 2.874 0", "Al 0 2.874 2.874", "Al -2.874 -2.874 0", "Al -2.874 0 -2.874"]}}, "run_times": ["r²SCAN relaxation of the perfect crystal in our DFT code (2 atoms): 6 s on 8 vCPUs (AMD EPYC).", "r²SCAN relaxations from several starts, without symmetry, in our DFT code, 2 runs (64 atoms): 289 to 605 s each on 16 vCPUs (AMD EPYC, Intel Xeon).", "r²SCAN search for lower electronic states in our DFT code, 2 runs (64 atoms): 236 to 369 s each on 16 vCPUs (AMD EPYC, Intel Xeon 6975P-C).", "PBEsol stresses of the perfect crystal, for its volume, in our DFT code (2 atoms): 8 s on 8 vCPUs (AMD EPYC).", "PBEsol search for lower electronic states in our DFT code, 2 runs (64 atoms): 85 to 187 s each on 16 vCPUs (AMD EPYC, Intel Xeon).", "RPBE stresses of the perfect crystal, for its volume, in our DFT code (2 atoms): 9 s on 8 vCPUs (AMD EPYC).", "RPBE search for lower electronic states in our DFT code, 2 runs (64 atoms): 111 to 172 s each on 16 vCPUs (Intel Xeon, Intel Xeon 6975P-C).", "r²SCAN relaxation in our DFT code, 2 runs (216 atoms): 120 to 157 s each on 16 vCPUs (Intel Xeon, Intel Xeon 6975P-C).", "r²SCAN residual resistivity in our DFT code, 6 runs (64 to 216 atoms): 35 to 389 s each on 16 vCPUs (AMD EPYC, Intel Xeon, Intel Xeon 6975P-C, Intel Xeon Platinum 8488C).", "PBEsol residual resistivity in our DFT code, 2 runs (216 atoms): 334 to 336 s each on 16 vCPUs (Intel Xeon 6975P-C).", "RPBE residual resistivity in our DFT code, 2 runs (216 atoms): 165 to 241 s each on 16 vCPUs (AMD EPYC, Intel Xeon 6975P-C).", "LAK stresses of the perfect crystal, for its volume, in our DFT code (2 atoms): 10 s on 8 vCPUs (AMD EPYC).", "LAK residual resistivity in our DFT code, 2 runs (216 atoms): 554 to 738 s each on 16 vCPUs (Intel Xeon).", "r²SCAN single point on the perfect supercell in our DFT code, 2 runs (64 to 216 atoms): 8 to 26 s each on 16 vCPUs (AMD EPYC).", "PBEsol single point on the perfect supercell in our DFT code (216 atoms): 20 s on 16 vCPUs (AMD EPYC).", "RPBE single point on the perfect supercell in our DFT code (216 atoms): 25 s on 16 vCPUs (AMD EPYC).", "r²SCAN stresses of the perfect crystal, for its volume, in our DFT code (2 atoms): 9 s on 8 vCPUs (AMD EPYC)."]}